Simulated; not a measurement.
{"formula": "Y2ZnGa", "space_group": "Fm-3m", "property": "relaxed structure and formation energy", "method": {"name": "r²SCAN", "program": "dft", "known_error": "On alloys and other crystals with few anions or none in our tests, it missed measured formation enthalpies by 0.05 eV per atom and volumes by 1.5% on average. Its competing phases and elements may have used any of our builds. Put on one zero, their energies agreed within 0.13 meV per atom in nine of ten, but about one magnetic run in fifty ended in another state."}, "notes": ["A learned potential took the relaxation's first steps, and DFT finished it. No distortion of lower symmetry was looked for, except any that an order of spins or orbitals brings, so the crystal may be unstable against one.", "The hull is built from a list of measured and predicted phases of these elements, in the same method. Most of those were relaxed by a learned potential and then loosely by DFT, which in a few left the potential's cell as it was.", "In our tests the cohesive energies of 22 transition metals missed by 0.4 eV per atom on average, and a compound carries its elements' errors in proportion.", "The states at the Fermi level are averaged over about 0.1 eV.", "The formation energy is relative to hcp Y (ferromagnetic in r²SCAN, unlike the real metal; the moments lower that metal by about 40 meV per Y atom), hcp Zn and α-Ga.", "Our list of phases has no other structure of this formula, so none was compared.", "The relaxed crystal is itself among the listed phases, one from the Materials Project."], "values": {"formation_energy_eV_per_atom": -0.548, "energy_above_hull_meV_per_atom": 30, "cohesive_energy_eV_per_atom": 3.69, "band_gap_eV": 0.0, "states_at_fermi_level_per_eV_per_atom": 0.61, "unenhanced_sommerfeld_coefficient_mJ_per_K2_per_mol_of_atoms": 1.44, "density_g_per_cm3": 5.75, "volume_Å3_per_atom": 22.6, "magnetic_order": "none", "dimensions_of_bonding": 3, "is_polar": false, "nearest_neighbours_Å": {"Y–Ga": 3.08, "Y–Zn": 3.08}, "neighbours": {"Y": "4 Zn at 3.08 Å, 4 Ga at 3.08 Å and 6 Y at 3.56 Å", "Zn": "8 Y at 3.08 Å [cube]", "Ga": "8 Y at 3.08 Å [cube]"}, "shortest_distances_of_other_pairs_Å": {"Zn–Ga": 3.56}, "lowest_mixture_of_other_formulas": [{"formula": "Y3Ga2", "space_group": "I4/mcm", "share_of_atoms": 0.625, "formation_energy_eV_per_atom": -0.653, "structure_is_from": "the Materials Project"}, {"formula": "YZn2", "space_group": "Imma", "share_of_atoms": 0.375, "formation_energy_eV_per_atom": -0.453, "structure_is_by_analogy": true}], "energy_above_that_mixture_meV_per_atom": 30}, "structure": {"cell": {"a": 7.124}, "sites": [["Y", "8c", 0.25, 0.25, 0.25], ["Zn", "4a", 0, 0, 0], ["Ga", "4b", 0.5, 0.5, 0.5]], "relaxed_in": "r²SCAN", "before_relaxation": {"source": "a calculated one from the Materials Project", "space_group": "Fm-3m", "cell": {"a": 7.123}, "sites": [["Y", "8c", 0.25, 0.25, 0.25], ["Zn", "4a", 0, 0, 0], ["Ga", "4b", 0.5, 0.5, 0.5]]}}, "notes_on_the_results": {"notes": ["No lower state came from starting with parallel or opposed spins."]}, "run_times": {"relaxation_and_ground_state": ["The learned potential PET-MAD, first guess at the structure, which DFT may not use (4 atoms): 14 s on 4 vCPUs (AMD EPYC).", "r²SCAN single point, 12 runs: from 4 s (4 atoms, 7×7×7 k-mesh, light settings) to 13 s (8 atoms, 216 k-points, spin-polarised, light settings) on 4 vCPUs (AMD EPYC), summing to 96 s.", "r²SCAN relaxation, 2 runs (4 atoms, 4 steps): 8 s (432 k-points) and 16 s (13×13×13 k-mesh) on 4 vCPUs (AMD EPYC).", "r²SCAN single point with band energies (4 atoms, 8×8×8 k-mesh, bands at 96 k-points): 6 s on 4 vCPUs (AMD EPYC).", "Together these used 9.3 vCPU-minutes."]}}